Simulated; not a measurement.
{"formula": "MgBeTe2", "space_group": "Pmn2_1", "property": "relaxed structure and formation energy", "method": {"name": "r²SCAN+rVV10", "program": "our DFT code", "known_error": "On compounds with a large volume per atom in our tests, it missed measured formation enthalpies by 0.06 eV per atom and volumes by 1.7% on average. Its competing phases and elements may have used any of our builds. Put on one zero, their energies agreed within 0.13 meV per atom in nine of ten, but about one magnetic run in fifty ended in another state."}, "notes": ["A learned potential took the relaxation's first steps, and DFT finished it. No distortion of lower symmetry was looked for, except any that an order of spins or orbitals brings, so the crystal may be unstable against one.", "The values with spin–orbit coupling rest on a further run, with no atom moved. All the others leave it out. In our tests on six compounds, our DFT code and VASP differed by 0.01 eV per atom on average in the coupling's effect on the formation energy.", "The hull is built from a list of measured and predicted phases of these elements, in the same method. Most of those were relaxed by a learned potential and then loosely by DFT, which in a few left the potential's cell as it was.", "A label such as Te1 counts that element's sites, in the structure's order.", "The formation energy is relative to hcp Mg, hcp Be and trigonal Te.", "Our list of phases has no other structure of this formula, so none was compared.", "The gap in r²SCAN+rVV10 is typically 20 to 30% too narrow, by our tests.", "With spin–orbit coupling a gap in r²SCAN+rVV10 is usually too narrow, so it needn't be nearer the real one than the gap without."], "structure": {"cell": {"a": 4.21, "b": 8.663, "c": 6.021}, "sites": [["Mg", "2a", 0, 0.1397, 0], ["Be", "2a", 0, 0.6099, 0.0027], ["Te", "2a", 0, 0.3987, 0.2755], ["Te", "2a", 0, 0.8535, 0.2079]], "relaxed_in": "r²SCAN+rVV10", "before_relaxation": {"source": "a calculated one from the Alexandria database", "space_group": "Pmn2_1", "cell": {"a": 4.235, "b": 8.731, "c": 6.073}, "sites": [["Mg", "2a", 0, 0.1404, 0], ["Be", "2a", 0, 0.6096, 0.0022], ["Te", "2a", 0, 0.3998, 0.276], ["Te", "2a", 0, 0.8528, 0.2061]]}}, "values": {"formation_energy_eV_per_atom": -0.696, "energy_above_hull_meV_per_atom": 49, "cohesive_energy_eV_per_atom": 3.37, "band_gap_eV": 2.34, "gap_is_direct": true, "least_direct_gap_eV": 2.34, "density_g_per_cm3": 4.36, "volume_Å3_per_atom": 27.45, "magnetic_order": "none", "formation_energy_with_spin_orbit_eV_per_atom": -0.686, "band_gap_with_spin_orbit_eV": 2.13, "least_direct_gap_with_spin_orbit_eV": 2.13, "dimensions_of_bonding": 3, "is_polar": true, "nearest_neighbours_Å": {"Be–Te": 2.45, "Mg–Te": 2.74}, "neighbours": {"Mg": "4 Te (2 at 2.74, 1 at 2.78 and 1 at 2.79 Å) [MgTe₄ tetrahedron, angles 100 to 117°]", "Be": "4 Te (1 at 2.45, 1 at 2.46 and 2 at 2.51 Å) [BeTe₄ tetrahedron, angles 108 to 114°]", "Te1": "3 Be (1 at 2.46 and 2 at 2.51 Å) and 1 Mg at 2.79 Å", "Te2": "1 Be at 2.45 Å and 3 Mg (2 at 2.74 and 1 at 2.78 Å)"}, "lowest_mixture_of_other_formulas": [{"formula": "BeTe", "space_group": "F-43m", "share_of_atoms": 0.5, "formation_energy_eV_per_atom": -0.461, "structure_is_from": "the Materials Project"}, {"formula": "MgTe", "space_group": "P6_3mc", "share_of_atoms": 0.5, "formation_energy_eV_per_atom": -1.029, "structure_is_from": "the Materials Project"}], "energy_above_that_mixture_meV_per_atom": 49}, "notes_on_the_results": {"notes": ["Through its 4 Te, Mg shares corners with 6 Mg (Mg–Te–Mg 100 to 106°) and 6 Be. Through its 4 Te, Be shares corners with 6 Mg and 6 Be (Be–Te–Be 113 to 114°).", "No moments survive from a start with parallel spins.", "The band gap is direct, at Γ."]}, "run_times": {"relaxation_and_ground_state": ["The learned potential PET-MAD, first guess at the structure, which DFT may not use (8 atoms): 16 s on 4 vCPUs (AMD EPYC).", "Our DFT code, r²SCAN+rVV10 single point, 3 runs (8 atoms): from 7 s (36 k-points) to 14 s (180 k-points) on 4 vCPUs (AMD EPYC), summing to 35 s.", "Our DFT code, r²SCAN+rVV10 relaxation (8 atoms, 54 k-points, 4 steps): 11 s on 4 vCPUs (AMD EPYC).", "Our DFT code, r²SCAN+rVV10 single point with band energies, 2 runs (8 atoms, 54 k-points): 8 s (bands at 4 k-points) and 16 s (bands at 70 k-points) on 4 vCPUs (AMD EPYC).", "Our DFT code, r²SCAN+rVV10+SOC single point with band energies, 2 runs (8 atoms, 36 k-points): 8 s (bands at 11 k-points) and 8 s (with a search for the band edges over many further k-points) on 16 vCPUs (AMD EPYC).", "Together these used 10 vCPU-minutes."]}}